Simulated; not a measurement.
{"formula": "ErCoGa5", "space_group": "P4/mmm", "property": "surface energy and work function", "of": {"face": "(1 0 0)", "termination": "half a plane of Ga, with ErCoGa2 at 2.08 Å beneath it as cut"}, "method": {"name": "r²SCAN on a slab", "program": "our DFT code", "known_error": "In our r²SCAN tests, work functions were 0.2 eV too low on average and up to 0.7 (37 faces of 16 crystals), and five elements' mean surface energies within 21% of measurement; compounds' are untested."}, "notes": ["The slab has no spin, so any moment that Co would take up at the face is left out.", "The surface stress is rough: in our test on one face of a metal, it went from 0.8 to 1.9 N/m with the mesh and the thickness.", "The cut leaves half of one plane on each side, and a face that ends in a whole plane can have very different values.", "The cut breaks 25.0 Ga–Ga (2.55 to 2.95 Å), 14.3 Er–Ga (2.94 to 2.95 Å) and 7.1 Co–Ga (2.44 Å) bonds per nm², for the two new faces together.", "The slab is bare and stoichiometric. A learned potential (PET-OMat) chose its cut and starting positions, from which r²SCAN relaxed it. A reconstruction may have been missed, and no other thickness was tried.", "The remaining notes are on the crystal's structure and ground state.", "Er is calculated as trivalent, with its 4f electrons held in the core, so their moment and levels are left out. Its PAW file is pslibrary's, regenerated with an added f projector that was set by agreement with VASP."], "structure": {"cell": {"a": 4.164, "c": 6.718}, "sites": [["Er", "1a", 0, 0, 0], ["Co", "1b", 0, 0, 0.5], ["Ga", "1c", 0.5, 0.5, 0], ["Ga", "4i", 0, 0.5, 0.3104]], "relaxed_in": "r²SCAN", "starting_structure": "a calculated one from the Materials Project", "slab": {"atoms": 56, "thickness_A": 16.7, "surface_cell": {"a": 4.16, "b": 13.44, "gamma": 90.0}}}, "values": {"surface_energy_J_per_m2": 1.42, "work_function_eV": 4.43, "tensile_surface_stress_averaged_over_directions_N_per_m": 1.8, "outer_atoms_move_out_from_slab_middle_A": {"Ga": -0.01}}, "ground_state": {"method": "r²SCAN", "program": "our DFT code", "energy_above_hull_meV_per_atom": 0, "magnetic_order_without_4f_moments": "none"}, "notes_on_the_results": {"notes": ["Another cut of this face gives 1.33 J/m², as the mean of its two sides."]}, "run_times": {"this_property": ["The learned potential PET-OMat, first guess at the structure, which DFT may not use (7 atoms): 11 s on 4 vCPUs (AMD EPYC).", "The learned potential PET-OMat, screening and relaxations of candidate slabs, 4 runs (at most 112 atoms): from 33 s (1 face) to 2.6 min (13 faces) on 16 vCPUs (Intel Xeon), summing to 4.4 min.", "Our DFT code, r²SCAN relaxation in a fixed cell, 5 runs (cell with vacuum): from 13 s (14 atoms, 81 k-points, 4 steps) to 1.7 min (56 atoms, 27 k-points, 6 steps) on 16 vCPUs (AMD EPYC), summing to 4.8 min.", "Our DFT code, r²SCAN single point, 4 runs: from 26 s (7 atoms, 1,690 k-points) to 48 s (7 atoms, 1,729 k-points) on 4 vCPUs (AMD EPYC), summing to 2.6 min.", "Our DFT code, r²SCAN single point, 6 runs: from 21 s (14 atoms, 1,040 k-points) to 2.0 min (56 atoms, 52 k-points, cell with vacuum) on 16 vCPUs (AMD EPYC), summing to 5.6 min.", "Together these used 4.1 vCPU-hours.", "These runs were for 5 cuts of its faces together."]}}